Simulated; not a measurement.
{"formula": "EuAl2O(BO3)2", "space_group": "R32", "property": "effective masses", "method": {"name": "r²SCAN without spin–orbit coupling or phonons, as the bare bands' conductivity masses, averaged over each edge's carriers at 300 K", "program": "The DFT code and BoltzTraP2 26.3.1", "known_error": "We have no test on magnets or on bands as narrow as its holes', whose masses depend strongly on the functional, and whose real carriers often hop as small polarons."}, "notes": ["A carrier's mass is the harmonic mean over directions.", "The distance to the next band is the least at one k-point, among the states within 0.1 eV of the edge.", "A density-of-states mass is that of one band with both spins which would hold as many carriers.", "Spin–orbit coupling on its heavy atoms can change the masses markedly.", "The moments are held in their order, which a real crystal may have lost at 300 K. Another order, even of nearly the same energy, can halve or double a heavy mass.", "Values are capped at 50 mₑ. A heavier mass is only rough, and the interpolation's noise can make it far too light.", "r²SCAN puts europium's filled 4f states too high, so the holes here may be theirs where a real crystal's aren't.", "Coordinates of k are in the reciprocal axes of the conventional cell.", "The remaining notes are on the crystal's structure and ground state.", "r²SCAN can make the volume of a compound of divalent Eu 5% too small.", "r²SCAN puts europium's filled 4f states too high, so the real gap may be much wider than r²SCAN's.", "r²SCAN can choose the wrong magnetic order, or give one to a crystal that really has none."], "caution": "Some of these results are doubtful; see the notes after them.", "structure": {"cell": {"a": 4.9, "c": 24.077}, "sites": [["Eu", "3a", 0, 0, 0], ["Al", "6c", 0, 0, 0.4303], ["B", "6c", 0, 0, 0.2653], ["O", "3b", 0, 0, 0.5], ["O", "18f", 0.0295, 0.4201, 0.9342]], "relaxed_in": "r²SCAN", "starting_structure": "a calculated one, made by putting other elements into a structure from the Materials Project or the Crystallography Open Database and relaxing it with the learned potential PET-OMat"}, "values": {"electron_mass_mₑ": 0.55, "electron_masses_by_direction_mₑ": {"in the ab plane": 0.58, "along c": 0.51}, "electron_density_of_states_mass_mₑ": 0.35, "effective_density_of_conduction_states_at_300_K_per_cm3": 5.2e+18, "conduction_bottom_at": "Γ", "distance_to_the_next_conduction_band_of_its_spin_eV": 1.99, "distance_to_the_conduction_bottom_of_the_other_spin_eV": 0.11, "hole_mass_mₑ": "over 50", "hole_masses_by_direction_mₑ": {"in the ab plane": "over 50", "along c": "over 50"}, "hole_density_of_states_mass_mₑ": "over 50", "valence_top_at": "near k = (0.14, 0.14, 0)", "distance_to_the_next_valence_band_of_its_spin_eV": 0.0, "distance_to_the_valence_top_of_the_other_spin_eV": "over 3"}, "ground_state": {"method": "r²SCAN", "program": "dft", "energy_above_hull_meV_per_atom": 27, "magnetic_order": "ferromagnetic", "kind_of_order_is_decided_in_this_method": false}, "notes_on_the_results": {"notes": ["The valence band comes within 0.02 eV of its top at Γ too.", "Holes, whose edge lies at a point near k = (0.14, 0.14, 0): 770 mₑ in the ab plane and over 47000 along c, with a harmonic mean of 1100. Their band comes within 0.02 eV of that edge at Γ, where the gap counts as direct. Their density-of-states mass, that of one band with both spins which would hold as many carriers as all their valleys do, is 72 mₑ. At the edge's own wavevector, the next band of its spin lies 0.01 eV lower. Among the states within 0.1 eV of the edge, that vertical distance falls to zero. The other spin's edge lies about 4.58 eV lower.", "The gap of these bands, 0.63 eV, is well under HSE06's, 2.83, so their edges may be other states than the real ones, or have other shapes.", "The remaining notes are on the crystal's structure and ground state.", "The magnetic order is undecided, since the lowest states are too close to rank with confidence.", "The gap depends on the order: in r²SCAN and on the same k-points, another state, with opposed spins and no net moment, has a gap that is 0.05 eV wider."]}, "run_times": {"this_property": ["r²SCAN single point with band energies, 5 runs (12 atoms, 256 k-points, spin-polarised): from 12 s (bands at 53 k-points) to 29 s (bands at 320 k-points) on 16 vCPUs (Intel Xeon), summing to 98 s.", "r²SCAN single point with band energies (12 atoms, 256 k-points, bands at 1 k-point, spin-polarised): 32 s on 4 vCPUs (Intel Xeon).", "BoltzTraP2, band interpolation and Boltzmann transport (12 atoms, 9 bands, 119 irreducible k-points): 7 s on 4 vCPUs (AMD EPYC).", "Together these used 29 vCPU-minutes."]}}